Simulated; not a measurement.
{"formula": "MnAg4Au5", "space_group": "P4/mmm", "property": "relaxed structure and formation energy", "method": {"name": "r²SCAN", "program": "dft", "known_error": "On magnetic metals in our tests, it missed measured formation enthalpies by 0.08 eV per atom and volumes by 2% on average. Its competing phases and elements may have used any of our builds. Put on one zero, their energies agreed within 0.13 meV per atom in nine of ten, but about one magnetic run in fifty ended in another state."}, "notes": ["DFT took every step of the relaxation. No distortion of lower symmetry was looked for, except any that an order of spins or orbitals brings, so the crystal may be unstable against one.", "The values with spin–orbit coupling rest on a further run, with no atom moved and the spins started along c. All the others leave it out.", "The hull is built from a list of measured and predicted phases of these elements, in the same method. Most of those were relaxed by a learned potential and then loosely by DFT, which in a few left the potential's cell as it was.", "In our tests the cohesive energies of 22 transition metals missed by 0.4 eV per atom on average, and a compound carries its elements' errors in proportion.", "The states at the Fermi level are averaged over about 0.1 eV.", "A label such as Ag1 counts that element's sites, in the structure's order.", "The formation energy is relative to antiferromagnetic δ-Mn (lower in r²SCAN than its usual form), fcc Ag and fcc Au.", "Our list of phases has no other structure of this formula, so none was compared.", "r²SCAN can give a metal moments that are too large, or that the real one lacks, and can choose the wrong order."], "caution": "Some of these results are doubtful; see the notes after them.", "structure": {"cell": {"a": 3.436, "c": 14.712}, "sites": [["Mn", "1a", 0, 0, 0], ["Ag", "2g", 0, 0, 0.1986], ["Ag", "2g", 0, 0, 0.3995], ["Au", "1d", 0.5, 0.5, 0.5], ["Au", "2h", 0.5, 0.5, 0.0961], ["Au", "2h", 0.5, 0.5, 0.2988]], "relaxed_in": "r²SCAN", "before_relaxation": {"source": "a calculated one from the Alexandria database", "space_group": "P4/mmm", "cell": {"a": 3.384, "c": 15.489}, "sites": [["Mn", "1a", 0, 0, 0], ["Ag", "2g", 0, 0, 0.196], ["Ag", "2g", 0, 0, 0.3985], ["Au", "1d", 0.5, 0.5, 0.5], ["Au", "2h", 0.5, 0.5, 0.0928], ["Au", "2h", 0.5, 0.5, 0.2969]]}}, "values": {"formation_energy_eV_per_atom": -0.104, "energy_above_hull_meV_per_atom": 37, "cohesive_energy_eV_per_atom": 3.29, "band_gap_eV": 0.0, "states_at_fermi_level_per_eV_per_atom": 0.28, "unenhanced_sommerfeld_coefficient_mJ_per_K2_per_mol_of_atoms": 0.66, "density_g_per_cm3": 14.07, "volume_Å3_per_atom": 17.37, "magnetic_order": "antiferromagnetic", "kind_of_order_is_decided_in_this_method": true, "net_moment_μB_per_formula_unit": 0.0, "formation_energy_with_spin_orbit_eV_per_atom": -0.103, "band_gap_with_spin_orbit_eV": 0.0, "states_at_fermi_level_with_spin_orbit_per_eV_per_atom": 0.29, "dimensions_of_bonding": 3, "is_polar": false, "nearest_neighbours_Å": {"Mn–Au": 2.81, "Ag–Au": 2.84}, "neighbours": {"Mn": "8 Au at 2.81 Å and 2 Ag at 2.92 Å", "Ag1": "8 Au (4 at 2.84 and 4 at 2.86 Å), 1 Mn at 2.92 Å and 1 Ag at 2.96 Å", "Ag2": "8 Au (4 at 2.84 and 4 at 2.85 Å) and 2 Ag at 2.96 Å", "Au1": "8 Ag at 2.84 Å and 2 Au at 2.96 Å", "Au2": "4 Mn at 2.81 Å, 2 Au at 2.83 and 2.98 Å and 4 Ag at 2.86 Å", "Au3": "8 Ag (4 at 2.84 and 4 at 2.85 Å) and 2 Au at 2.96 and 2.98 Å"}, "shortest_distances_of_other_pairs_Å": {"Mn–Mn": 3.44}, "lowest_mixture_of_other_formulas": [{"formula": "Ag4Au3", "space_group": "Immm", "share_of_atoms": 0.7, "formation_energy_eV_per_atom": -0.074, "structure_is_from": "Alexandria"}, {"formula": "MnAu2", "space_group": "I4/mmm", "share_of_atoms": 0.3, "formation_energy_eV_per_atom": -0.299, "structure_is_from": "the Materials Project"}], "energy_above_that_mixture_meV_per_atom": 37, "lower_form_from_a_second_start": {"space_group": "P4/mmm", "cell": {"a": 2.922, "c": 20.139}, "sites": [["Mn", "1a", 0, 0, 0], ["Ag", "2g", 0, 0, 0.1957], ["Ag", "2g", 0, 0, 0.3985], ["Au", "1d", 0.5, 0.5, 0.5], ["Au", "2h", 0.5, 0.5, 0.0919], ["Au", "2h", 0.5, 0.5, 0.2971]]}}, "notes_on_the_results": {"notes": ["Started from a learned potential's guess instead, DFT relaxes the crystal into another form, with space group P4/mmm and 17.19 Å³ per atom, which is 22 meV per atom lower, and which the energy above the hull doesn't count. That form is antiferromagnetic, with moments of up to 4.20 μB within atomic spheres.", "Neighbours in that form: Mn has 8 Au at 2.77 Å and 4 Mn at 2.92 Å [cuboctahedron]. Ag1 has 8 Au (4 at 2.90 and 4 at 2.94 Å) and 4 Ag at 2.92 Å [cuboctahedron]. Ag2 has 8 Au at 2.91 Å and 4 Ag at 2.92 Å [cuboctahedron]. Au1 has 8 Ag at 2.91 Å and 4 Au at 2.92 Å [cuboctahedron]. Au2 has 4 Mn at 2.77 Å, 4 Au at 2.92 Å and 4 Ag at 2.94 Å [cuboctahedron]. Au3 has 8 Ag (4 at 2.90 and 4 at 2.91 Å) and 4 Au at 2.92 Å [cuboctahedron]. The shortest Mn–Ag distance is 3.94 Å.", "The other values and the later notes are of the crystal, and not of that form."]}, "run_times": {"relaxation_and_ground_state": ["The learned potential PET-OMat, first guess at the structure, which DFT may not use (10 atoms): 11 s on 4 vCPUs (AMD EPYC).", "r²SCAN single point, 8 runs (10 atoms, spin-polarised): from 22 s (50 k-points) to 53 s (324 k-points, light settings) on 4 vCPUs (Intel Xeon), summing to 4.8 min.", "r²SCAN single point, 17 runs (spin-polarised): from 10 s (20 atoms, 128 k-points, light settings) to 95 s (40 atoms, 100 k-points, light settings) on 16 vCPUs, summing to 7.5 min.", "r²SCAN relaxation, 5 runs (spin-polarised): from 10 s (10 atoms, 98 k-points, 5 steps) to 43 s (20 atoms, 256 k-points, 5 steps) on 16 vCPUs (AMD EPYC), summing to 1.7 min.", "r²SCAN relaxation (20 atoms, 128 k-points, spin-polarised, 6 steps): 24 min on 16 vCPUs (Intel Xeon).", "r²SCAN single point, 2 runs (20 atoms, 288 k-points, spin-polarised): 2.3 to 6.6 min each on 16 vCPUs.", "r²SCAN single point with band energies (20 atoms, 256 k-points, bands at 100 k-points, spin-polarised): 2.4 min on 16 vCPUs (Intel Xeon).", "r²SCAN single point with density of states (20 atoms, 81 k-points, 648-point k-mesh for the density of states, spin-polarised): 66 s on 16 vCPUs (Intel Xeon).", "r²SCAN+SOC single point with density of states (20 atoms, 81 k-points, 648-point k-mesh for the density of states): 1.8 min on 16 vCPUs (AMD EPYC).", "Together these used 13 vCPU-hours."]}}